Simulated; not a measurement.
{"formula": "SiO2", "space_group": "Pm-3m", "property": "spin–orbit splittings at the band edges", "method": {"name": "r²SCAN with spin–orbit coupling", "program": "dft", "known_error": "In our tests on 11 semiconductors with no atom heavier than tellurium, r²SCAN's split-off energies were typically 5% under the measured ones (in Carrier and Wei, arXiv:cond-mat/0403409), while its gaps are usually too narrow, and its spin splittings have had only one test against measurement (Sakano et al., arXiv:1205.3005)."}, "notes": ["The bands, and so the gap, were made self-consistent with spin–orbit coupling, with no atom moved.", "The crystal has an inversion, which with time reversal keeps every level twofold, so no band's spins are split.", "The remaining notes are on the crystal's structure and ground state.", "A real form can lie above another if it is made at high pressure or temperature. DFT can also misrank two forms, as r²SCAN puts rutile above anatase, and hcp Co above bcc.", "The gap in r²SCAN is typically 20 to 30% too narrow, by our tests."], "caution": "The crystal's structure or ground state is in some doubt; see the notes after the results.", "structure": {"cell": {"a": 11.909}, "sites": [["Si", "24k", 0, 0.1833, 0.3689], ["O", "12h", 0.2166, 0.5, 0], ["O", "12i", 0, 0.2965, 0.2965], ["O", "24m", 0.1109, 0.1109, 0.3396]], "relaxed_in": "r²SCAN", "starting_structure": "a measured one from the Crystallography Open Database"}, "values": {"r²SCAN_gap_without_the_coupling_eV": 6.37, "r²SCAN_gap_with_the_coupling_eV": 6.37, "valence_top_at": "M", "conduction_bottom_at": "Γ", "valence_spin_splitting_meV": 0, "valence_spin_splitting_coefficient_α_eV_Å": 0, "conduction_spin_splitting_meV": 0, "conduction_spin_splitting_coefficient_α_eV_Å": 0}, "measured": ["Measured on SiO2 (amorphous, fused silica): band gap 9.0 eV (298 K).", "Measured on SiO2 (phase not stated): band gap 9.0 eV (300 K).", "Measured on SiO2 (phase not stated): band gap 9.0 eV (indirect)."], "ground_state": {"method": "r²SCAN", "program": "dft", "energy_above_hull_meV_per_atom": 25, "magnetic_order": "none"}, "notes_on_the_results": {"notes": ["Without the coupling, neither edge is a threefold level that lies clear of the other bands, so no split-off energy is given.", "The remaining notes are on the crystal's structure and ground state.", "The crystal lies 25 meV per atom above another structure of this formula, a measured one (COD 9005017) in space group P3_221."]}, "run_times": {"this_property": ["r²SCAN+SOC single point with band energies (72 atoms, 2×2×2 k-mesh, with a search for the band edges over many further k-points): 65 s on 16 vCPUs (Intel Xeon)."]}}